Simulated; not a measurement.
{"formula": "Li2TiGeO5", "space_group": "P4/nmm", "property": "the electronic and static permittivities, Born charges and optical vibrations at Γ", "method": {"name": "the dielectric response, starting from the crystal as relaxed in revPBE", "program": "our DFT code", "run_in": "revPBE", "as_run": ["Our DFT code calculated the response to a field and the vibrations at Γ by perturbation theory in revPBE, for the relaxed crystal."], "by_quantity": ["birefringence: revPBE, of the electrons alone, at long wavelengths; in size", "refractive index: revPBE, of the electrons alone, at long wavelengths"], "in_general": "Perturbation theory gives the electronic permittivity and, except in most magnets, the Born charges. Where it can't take the ground state's functional, another stands in. Harmonic vibrations give the ions' part. Against measurements, r²SCAN's electronic permittivity was typically 5% off (HSE06's 2%), at worst 31% high or 66% low, and the top frequency 3%. Across 120 crystals, r²SCAN's static permittivity was typically 4% off below 20, and 21% above. Our DFT code gives the electrons' response and force constants. A repeat uses VASP. Our own scripts take slopes where runs give only forces or Berry phases, impose symmetry and sum rules, find the modes, and apply Gonze and Lee's formulas."}, "notes": ["Our DFT code calculated the response to a field and the vibrations at Γ by perturbation theory in revPBE, for the relaxed crystal."], "caution": "Some of these results are doubtful; see the notes after them.", "structure": {"origin_choice": 2, "cell": {"a": 6.685, "c": 4.64}, "sites": [["Li", "4d", 0, 0, 0], ["Ti", "2c", 0.25, 0.25, 0.3986], ["Ge", "2b", 0.75, 0.25, 0.5], ["O", "2c", 0.25, 0.25, 0.7662], ["O", "8i", 0.25, 0.5364, 0.2704]], "relaxed_in": "revPBE", "starting_structure": "a calculated one from the Materials Project"}, "values": {"electronic_permittivity": 3.61, "static_permittivity": null, "refractive_index": 1.9, "birefringence": 0.125, "lowest_optical_vibration_at_Γ_in_cm⁻¹": -66, "highest_vibration_at_Γ_without_the_longitudinal_shift_in_cm⁻¹": 834, "highest_vibration_at_Γ_with_the_longitudinal_shift_in_cm⁻¹": 906}, "notes_on_the_results": {"notes": ["Electronic permittivity ε∞, with the ions held: 3.77 in the plane of a and b and 3.30 along c, with a mean of 3.61. Well below the gap and above the vibrations, the mean gives a refractive index of 1.900, and the birefringence is 0.125, with the lower index for a field along c.", "Born charges in e, as means over directions: Li +1.17 (principal values +0.99, +1.06 and +1.45), Ti +4.03 (principal values +3.04, +4.53 and +4.53), Ge +3.37 (principal values +2.20, +3.96 and +3.96), O1 −1.62 (principal values −2.78, −1.04 and −1.04), O2 −2.03 (principal values −3.35, −1.42 and −1.32).", "The static permittivity is too unsure to count as a result. A vibration at Γ is imaginary, at 66i cm⁻¹, so in revPBE the crystal would distort, unless zero-point motion or heat holds it. The ions' response holds only at a minimum. Moving the atoms along the vibration at 66i cm⁻¹ would lower the space group to Aem2 or Pmn2_1, or further, depending on how its components are combined. From the electrons and the real vibrations alone, the static permittivity would be 12.1 in the plane of a and b and 9.57 along c, with a mean of 11.3.", "Optical vibrations at Γ, without the longitudinal shift, run from 66i to 834 cm⁻¹, and number 51. The lowest one's kinetic energy is 57% Li and 41% O, and the highest one's 76% O and 22% Ti. With the field that a long polar wave brings, the highest frequency in any direction is 906 cm⁻¹.", "By site, the lowest vibration's kinetic energy is 57% Li and 37% O1."], "on_the_method": {"caveats": ["The static permittivity is too unsure to count as a result. A vibration at Γ is imaginary, at 66i cm⁻¹, so in revPBE the crystal would distort, unless zero-point motion or heat holds it."]}}, "run_times": {"this_calculation": ["Our DFT code, revPBE DFPT Γ-point phonons, permittivity and Born charges with their ground state (18 atoms, 48 k-points, further k-points of its own for the field's response): 10 s on 16 vCPUs (AMD EPYC)."]}}